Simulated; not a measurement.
{"series": "Al(MeCp)I2* → Al(MeCp)I* + I* (MeCp is methylcyclopentadienyl, C6H7), on the clean faces of conductors", "what_changes": "the face", "about": "These values are gathered from the members' own records, and the series may have further members that aren't given here. A pair of members is compared in the methods that have both. The methods disagree on it if two put it in opposite orders, each by more than any stated margin, and it's otherwise too close to tell if one is within that margin. Signs are counted likewise. A percentage is null where the mean size is within the margin. Agreement between methods doesn't show that they're right.", "quantities": [{"quantity": "the reaction's energy, in eV"}, {"quantity": "the barrier, as the rise from the reactants to the highest of them, the top and the products, in eV", "methods_and_checks": ["Plane-wave PAW DFT. rev-vdW-DF2 made the structures and vibrations, from starts that learned potentials proposed, and r²SCAN+rVV10, optB88-vdW and RPBE are single points on those structures. optB88-vdW is close kin to rev-vdW-DF2, so their agreement shows little, and RPBE has no dispersion, so it binds large fragments too weakly. A star marks what is adsorbed. Each fragment is alone in its cell on a clean face, where a film that grows is crowded and rough. Energies are electronic, with no zero-point energy unless they say so. Against 15 barriers of small molecules on Ru, Rh, Ir and NiAl, derived from measurements (three are those of functionals that match molecular beams, one of them RPBE), the mean absolute error was 0.41 eV (46% of the mean size) in rev-vdW-DF2, 0.50 (55%) in r²SCAN+rVV10, 0.35 (39%) in optB88-vdW and 0.16 (18%) in RPBE. On average rev-vdW-DF2 put the 7 from the gas 0.56 eV (77%) too low, the 5 splittings on the surface 0.29 eV (31%) too low and the 3 recombinations 0.28 eV (22%) too high. In rev-vdW-DF2, 29 differences between them of over 0.2 eV (0.87 on average) were 58% off, and 86% had the right sign. So rev-vdW-DF2 missed our pass mark (0.2 eV and 25%, with differences under 50% off and 85% right in sign). RPBE met it. Trends between faces are barely tested. No measured case had a halogen, a precursor or a large ligand, or was on Mo or a silicide. In all 26 whole reactions that were checked against tabulated enthalpies (of metal halides, carbonyls and RuO₄), all four methods put the way from the gaseous precursor to the film too far uphill, by a mean 1.6 to 1.9 eV a molecule (47% to 57% of the mean size). Their spread doesn't show this error, and how it's shared among the steps is unknown."], "members": [{"member": "Al₃Sc(111)", "rev-vdW-DF2": 0.08, "r²SCAN+rVV10": 0.09, "optB88-vdW": 0.1, "RPBE": 0.14}, {"member": "D0₂₃-ZrAl₃(110)", "rev-vdW-DF2": 0.12, "r²SCAN+rVV10": 0.15, "optB88-vdW": 0.1, "RPBE": 0.08}]}]}